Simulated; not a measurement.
{"formula": "Cs2AgAlAs2", "space_group": "Ibam", "property": "electric field gradients and quadrupole couplings", "method": {"name": "r²SCAN+rVV10", "program": "dft", "known_error": "In our tests on 74 crystals, 83 quadrupole couplings of various elements lay typically 10% from the measured ones, and within 25% four times in five, though small ones can be far off."}, "notes": ["The gradients are for atoms at rest. Vzz is the tensor's principal value of largest size. A coupling is the size of eQVzz/h, for the isotope's tabulated quadrupole moment Q (Stone, IAEA, INDC(NDS)-0833, 2021).", "The remaining notes are on the crystal's structure and ground state.", "The gap in r²SCAN+rVV10 is typically 20 to 30% too narrow, by our tests."], "caution": "The crystal's structure or ground state is in some doubt; see the notes after the results.", "values": {"sites": {"Cs": {"Vzz_1e21_V_per_m2": 1.42, "asymmetry": 0.42, "isotope": "133Cs", "quadrupole_coupling_size_MHz": 0.118, "highest_NQR_line_MHz": 0.025}, "Ag": {"Vzz_1e21_V_per_m2": 5.42, "asymmetry": 0.13}, "Al": {"Vzz_1e21_V_per_m2": 0.53, "asymmetry": 0.6, "isotope": "27Al", "quadrupole_coupling_size_MHz": 1.87, "highest_NQR_line_MHz": 0.528}, "As": {"Vzz_1e21_V_per_m2": -2.5, "asymmetry": 0.27, "Vzz_axis": "at 39° to its shortest bond (to Al)", "isotope": "75As", "quadrupole_coupling_size_MHz": 18.8, "highest_NQR_line_MHz": 9.5}}}, "structure": {"cell": {"a": 6.411, "b": 17.03, "c": 6.278}, "sites": [["Cs", "8j", 0.2157, 0.1757, 0], ["Ag", "4a", 0, 0, 0.25], ["Al", "4b", 0.5, 0, 0.25], ["As", "8j", 0.2115, 0.4156, 0]], "relaxed_in": "r²SCAN+rVV10", "starting_structure": "a calculated one from the Alexandria database"}, "ground_state": {"method": "r²SCAN+rVV10", "program": "dft", "energy_above_hull_meV_per_atom": 35, "magnetic_order": "none"}, "notes_on_the_results": {"notes": ["By Löwdin's projections, As's p orbital along the axis of Vzz holds 1.30 electrons, and the two across it 1.32 each on average. These counts move charge from anions to cations, so they compare only between sites with like neighbours, and to about 0.03 electron. In our tests an imbalance of under 0.2 electron followed the gradient poorly.", "The remaining notes are on the crystal's structure and ground state.", "The crystal's strongest bonds, judged by their lengths, formed layers before its relaxation, and now form a three-dimensional network."]}, "run_times": {"this_property": ["r²SCAN+rVV10 single point with electric field gradients (12 atoms, 120 k-points): 40 s on 4 vCPUs (Intel Xeon).", "r²SCAN+rVV10 single point (12 atoms, 120 k-points): 49 s on 4 vCPUs (Intel Xeon).", "Together these used 5.9 vCPU-minutes."]}}